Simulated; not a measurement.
{"series": "HF splitting across Ti–O in amorphous films", "what_changes": "the film", "about": "These values are gathered from the members' own records, and the series may have further members that aren't given here. A pair of members is compared in the methods that have both. The methods disagree on it if two put it in opposite orders, each by more than any stated margin, and it's otherwise too close to tell if one is within that margin. Signs are counted likewise. A percentage is null where the mean size is within the margin. Agreement between methods doesn't show that they're right.", "quantities": [{"quantity": "the lowest energy of reaction, in eV", "methods_and_checks": ["Plane-wave PAW DFT in VASP 6.6.1, at Γ, in periodic amorphous cells with no surface, which a learned potential quenched or annealed and DFT relaxed. The learned potential PET-MAD searched the bonds, and r²SCAN+rVV10 repeated a few. The other methods are single points at its structures. A molecule H–Y splits across a bond M–X, to give M–Y and X–H. It reacts, with no second one to help it, and energies have no zero-point term. A top is a path's highest saddle, and its barrier counts from the lowest minimum found before it, inside the film. A lowest value is among the few bonds that DFT repeated, and a typical one is a mean over about three near the potential's median. Energies over the free gas include the strain of making room in a cell of fixed volume, which a surface would spare, and which can outweigh the bonds' own energies in a dense film or for a large molecule. At a metal, Y usually ends among several cations, of which M is only one and needn't be the nearest, so a film's different bonds can give much the same products. In a silicate X may have no second Si, so that the reaction there cuts no bridge between two Si. These reactions missed our thin check against measurements: the lowest energies of reaction were about 1.1 eV (530%) too low, the measured ones lay between our lowest and typical ones, and one of three orders was wrong. In small molecules all four functionals put such tops about 0.2 eV (15%) under CCSD(T)'s, so their agreement doesn't bound the error. A typical value is also unsure by about 0.2 eV (11 to 27%), from the choice of bonds. In films with a metal, a harder search moved values by up to 0.4 eV (about half their size), and a large molecule's typical ones by far more."], "members": [{"member": "amorphous SrTiO₃", "note": "M and X stay bonded.", "r²SCAN+rVV10": -2.25, "r²SCAN": -2.07, "rev-vdW-DF2": -1.92, "PBE0-D3(BJ)": -2.16}, {"member": "amorphous TiO₂", "note": "M and X stay bonded.", "r²SCAN+rVV10": -1.33, "r²SCAN": -1.15, "rev-vdW-DF2": -1.1, "PBE0-D3(BJ)": -1.25}], "agreement": {"margin": 0.1, "all methods": {"on_each_member's_sign": {"agree": 2, "disagree": 0}, "on_each_pair's_order": {"agree": 1, "disagree": 0}}, "r²SCAN against r²SCAN+rVV10": {"on_each_member's_sign": {"agree": 2, "disagree": 0}, "on_each_pair's_order": {"agree": 1, "disagree": 0}, "mean_difference": 0.18, "mean_absolute_difference_as_percent_of_the_mean_size": 10.1, "mean_absolute_difference_in_changes_between_members_as_percent_of_their_mean_size": 0.0}, "rev-vdW-DF2 against r²SCAN+rVV10": {"on_each_member's_sign": {"agree": 2, "disagree": 0}, "on_each_pair's_order": {"agree": 1, "disagree": 0}, "mean_difference": 0.28, "mean_absolute_difference_as_percent_of_the_mean_size": 15.6, "mean_absolute_difference_in_changes_between_members_as_percent_of_their_mean_size": 10.9}, "PBE0-D3(BJ) against r²SCAN+rVV10": {"on_each_member's_sign": {"agree": 2, "disagree": 0}, "on_each_pair's_order": {"agree": 1, "disagree": 0}, "mean_difference": 0.085, "mean_absolute_difference_as_percent_of_the_mean_size": 4.7, "mean_absolute_difference_in_changes_between_members_as_percent_of_their_mean_size": 1.1}}}, {"quantity": "a typical energy of reaction, in eV", "methods_and_checks": ["Plane-wave PAW DFT in VASP 6.6.1, at Γ, in periodic amorphous cells with no surface, which a learned potential quenched or annealed and DFT relaxed. The learned potential PET-MAD searched the bonds, and r²SCAN+rVV10 repeated a few. The other methods are single points at its structures. A molecule H–Y splits across a bond M–X, to give M–Y and X–H. It reacts, with no second one to help it, and energies have no zero-point term. A top is a path's highest saddle, and its barrier counts from the lowest minimum found before it, inside the film. A lowest value is among the few bonds that DFT repeated, and a typical one is a mean over about three near the potential's median. Energies over the free gas include the strain of making room in a cell of fixed volume, which a surface would spare, and which can outweigh the bonds' own energies in a dense film or for a large molecule. At a metal, Y usually ends among several cations, of which M is only one and needn't be the nearest, so a film's different bonds can give much the same products. In a silicate X may have no second Si, so that the reaction there cuts no bridge between two Si. These reactions missed our thin check against measurements: the lowest energies of reaction were about 1.1 eV (530%) too low, the measured ones lay between our lowest and typical ones, and one of three orders was wrong. In small molecules all four functionals put such tops about 0.2 eV (15%) under CCSD(T)'s, so their agreement doesn't bound the error. A typical value is also unsure by about 0.2 eV (11 to 27%), from the choice of bonds. In films with a metal, a harder search moved values by up to 0.4 eV (about half their size), and a large molecule's typical ones by far more."], "members": [{"member": "amorphous SrTiO₃", "note": "It's over 3 bonds. The potential found a path of this reaction's own at only 12 of 24 random bonds. M and X stay bonded at 3 of them.", "r²SCAN+rVV10": -1.07, "r²SCAN": -0.89, "rev-vdW-DF2": -0.77, "PBE0-D3(BJ)": -0.94}, {"member": "amorphous TiO₂", "note": "It's over 3 bonds. The potential found a path of this reaction's own at only 8 of 24 random bonds. M and X stay bonded at 3 of them.", "r²SCAN+rVV10": -0.08, "r²SCAN": 0.14, "rev-vdW-DF2": 0.21, "PBE0-D3(BJ)": 0.1}], "agreement": {"margin": 0.1, "all methods": {"on_each_member's_sign": {"agree": 1, "disagree": 0, "too_close_to_tell": 1}, "on_each_pair's_order": {"agree": 1, "disagree": 0}}, "r²SCAN against r²SCAN+rVV10": {"on_each_member's_sign": {"agree": 1, "disagree": 0, "too_close_to_tell": 1}, "on_each_pair's_order": {"agree": 1, "disagree": 0}, "mean_difference": 0.2, "mean_absolute_difference_as_percent_of_the_mean_size": 34.8, "mean_absolute_difference_in_changes_between_members_as_percent_of_their_mean_size": 4.0}, "rev-vdW-DF2 against r²SCAN+rVV10": {"on_each_member's_sign": {"agree": 1, "disagree": 0, "too_close_to_tell": 1}, "on_each_pair's_order": {"agree": 1, "disagree": 0}, "mean_difference": 0.295, "mean_absolute_difference_as_percent_of_the_mean_size": 51.3, "mean_absolute_difference_in_changes_between_members_as_percent_of_their_mean_size": 1.0}, "PBE0-D3(BJ) against r²SCAN+rVV10": {"on_each_member's_sign": {"agree": 1, "disagree": 0, "too_close_to_tell": 1}, "on_each_pair's_order": {"agree": 1, "disagree": 0}, "mean_difference": 0.155, "mean_absolute_difference_as_percent_of_the_mean_size": 27.0, "mean_absolute_difference_in_changes_between_members_as_percent_of_their_mean_size": 5.1}}}]}